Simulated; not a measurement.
{"formula": "KP", "space_group": "P2_12_12_1", "property": "relaxed structure and formation energy", "method": {"name": "r²SCAN+rVV10", "program": "dft", "known_error": "On compounds with a large volume per atom in our tests, it missed measured formation enthalpies by 0.06 eV per atom and volumes by 1.7% on average. Its competing phases and elements may have used one too. Put on one zero, their energies agreed within 0.13 meV per atom in nine of ten, but about one magnetic run in fifty ended in another state."}, "notes": ["A learned potential took the relaxation's first steps, and DFT finished it. No distortion of lower symmetry was looked for, except any that an order of spins or orbitals brings, so the crystal may be unstable against one.", "The hull is built from a list of measured and predicted phases of these elements, in the same method. Most of those were relaxed by a learned potential and then loosely by DFT, which in a few left the potential's cell as it was.", "A label such as K1 counts that element's sites, in the structure's order.", "The formation energy is relative to bcc K and black P (measured enthalpies usually start from red P or else from white P, which lies higher).", "The gap in r²SCAN+rVV10 is typically 20 to 30% too narrow, by our tests."], "caution": "Some of these results are doubtful; see the notes after them.", "structure": {"cell": {"a": 6.002, "b": 6.465, "c": 11.217}, "sites": [["K", "4a", 0.0995, 0.1185, 0.4146], ["K", "4a", 0.1697, 0.3409, 0.7782], ["P", "4a", 0.0932, 0.5796, 0.5278], ["P", "4a", 0.1705, 0.186, 0.1032]], "relaxed_in": "r²SCAN+rVV10", "before_relaxation": {"source": "a measured one from the Crystallography Open Database", "space_group": "P2_12_12_1", "cell": {"a": 6.016, "b": 6.5, "c": 11.288}, "sites": [["K", "4a", 0.098, 0.109, 0.416], ["K", "4a", 0.17, 0.347, 0.786], ["P", "4a", 0.092, 0.59, 0.532], ["P", "4a", 0.167, 0.178, 0.1]]}}, "values": {"formation_energy_eV_per_atom": -0.562, "energy_above_hull_meV_per_atom": 0, "cohesive_energy_eV_per_atom": 2.8, "band_gap_eV": 1.37, "gap_is_direct": true, "least_direct_gap_eV": 1.37, "density_g_per_cm3": 2.14, "volume_Å3_per_atom": 27.2, "magnetic_order": "none", "dimensions_of_bonding": 3, "is_polar": false, "nearest_neighbours_Å": {"P–P": 2.24, "K–P": 3.17}, "neighbours": {"K1": "6 P at 3.20 to 3.55 Å and 1 K at 3.38 Å [1 more P at 3.71 Å]", "K2": "7 P (5 at 3.17 to 3.29 and 2 at 3.76 to 3.78 Å) and 2 K at 3.38 and 3.62 Å [1 more P at 4.05 Å]", "P1": "2 P at 2.24 and 2.27 Å (119° apart) and 6 K at 3.17 to 3.36 Å", "P2": "2 P at 2.24 and 2.27 Å (114° apart) and 7 K at 3.20 to 3.78 Å"}, "lowest_mixture_of_other_formulas": [{"formula": "K5P4", "space_group": "C2/m", "share_of_atoms": 0.643, "formation_energy_eV_per_atom": -0.547, "structure_is_by_analogy": true}, {"formula": "K2P3", "space_group": "Fddd", "share_of_atoms": 0.357, "formation_energy_eV_per_atom": -0.56, "structure_is_from": "the Materials Project"}], "energy_above_that_mixture_meV_per_atom": -10}, "measured": ["Measured at an unlisted temperature: a = 6.016 Å, b = 6.500 Å and c = 11.288 Å (Zeitschrift für anorganische und allgemeine Chemie 456, 194, 1979; COD 1528278). The relaxed volume is 1.4% smaller. In the measured cell, the relaxed fractional coordinates put every atom within 0.10 Å of its measured place.", "Measured: volume 27.59 Å³/atom (diffraction)."], "notes_on_the_results": {"notes": ["Only estimates put some other structures of this formula higher, so one may still be lower. They rest partly on stored DFT results in the DFT code's r²SCAN, shifted by a fit to the scale of the DFT code's r²SCAN+rVV10, and partly on a structure that a learned potential relaxed, and DFT didn't.", "No moments survive from a start with parallel spins.", "The band gap is direct, at Γ."]}, "run_times": {"relaxation_and_ground_state": ["r²SCAN+rVV10 single point (16 atoms, 24 k-points, spin-polarised): 30 s on 4 vCPUs (AMD EPYC).", "r²SCAN+rVV10 single point (16 atoms, 90 k-points): 10 s on 16 vCPUs (AMD EPYC).", "r²SCAN+rVV10 relaxation (16 atoms, 24 k-points, 6 steps): 11 s on 16 vCPUs (AMD EPYC).", "r²SCAN+rVV10 single point with band energies (16 atoms, 24 k-points, bands at 57 k-points): 12 s on 16 vCPUs (AMD EPYC).", "r²SCAN+rVV10 single point with band energies (16 atoms, 24 k-points, bands at 4 k-points): 13 s on 4 vCPUs (AMD EPYC).", "Together these used 12 vCPU-minutes."]}}